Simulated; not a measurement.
{"formula": "SrRh2SnP", "space_group": "P4/nmm", "property": "Bader charges", "method": {"name": "r²SCAN, with Bader's analysis of the density", "program": "our DFT code", "known_error": "In our tests on over 100 crystals, our DFT code's and VASP's mean charges of an element differed by 0.01 e in the median, and by about 0.3 e at most, in perchlorates, where our DFT code's match a calculation with all the electrons."}, "notes": ["Sites are numbered by element in the order of the structure's list, and are given only where an element's atoms differ by 0.05 e or more.", "A Bader charge is not an oxidation state: in a salt it's usually smaller, and in an alloy it also counts how the atoms share the space.", "Our own script averages the atoms' charges, and gives any maximum of the density on a bond between two like atoms of a non-metal or metalloid to those atoms.", "Electrons between the atoms, as in an electride, count as an atom's unless the density has a maximum there.", "The values leave out spin–orbit coupling."], "caution": "The crystal's structure or ground state is in some doubt; see the notes after the results.", "values": {"mean_charges_e": {"Sr": 1.39, "Rh": -0.59, "Sn": 0.21, "P": -0.42}, "charges_of_unlike_sites_e": {"Rh1": -0.25, "Rh2": -0.92}, "mean_basin_volumes_Å3": {"Sr": 17.0, "Rh": 20.0, "Sn": 20.9, "P": 17.3}}, "structure": {"origin_choice": 2, "cell": {"a": 4.268, "c": 10.455}, "sites": [["Sr", "2c", 0.25, 0.25, 0.2343], ["Rh", "2a", 0.75, 0.25, 0], ["Rh", "2c", 0.25, 0.25, 0.6624], ["Sn", "2b", 0.75, 0.25, 0.5], ["P", "2c", 0.25, 0.25, 0.8837]], "relaxed_in": "r²SCAN", "starting_structure": "a calculated one from the Open Quantum Materials Database"}, "ground_state": {"method": "r²SCAN", "program": "our DFT code", "energy_above_hull_meV_per_atom": 65, "magnetic_order": "antiferromagnetic", "kind_of_order_is_decided_in_this_method": false}, "notes_on_the_results": {"notes": ["The remaining notes are on the crystal's structure and ground state.", "The magnetic order is undecided, since the lowest states are too close to rank with confidence. DFT often gives a metal weak moments that the real one lacks, so this one's may not be real."]}, "run_times": {"this_property": ["Our DFT code, r²SCAN single point with Bader charges (20 atoms, 256 k-points, spin-polarised): 40 s on 16 vCPUs (AMD EPYC)."]}}